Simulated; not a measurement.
{"fragment": "SiH3SiHSiH3", "formula": "Si3H7", "face": "CsCl-type RuSi(110)", "about": "Part of a network of reactions for the thermal atomic layer deposition of RuSi on itself. The slab was cut from the crystal at rev-vdW-DF2's lattice (a = 2.931 Å), and is 6.3 Å thick, with its lowest 50% of atoms held and Ru and Si outermost. In rev-vdW-DF2 it had the lowest surface energy of 8 endings of 5 low-index faces that aren't polar, each in its smallest cell, at chemical potentials midway between those of the film's equilibria with its two neighbouring solids. In rev-vdW-DF2's tests of this slab with Cl, CO and an adatom, a finer k-mesh than the energies' moved an energy of adsorption by up to 0.03 eV (1.5%), a wider cell (where the site was the same) by 0.02 eV (1.1%), and more held layers by 0.04 eV (2.2%), where the percentages are of those energies' mean size. The film is taken to be this form of the crystal, though it may grow in another, or be amorphous.", "method": "Plane-wave PAW DFT. rev-vdW-DF2 made the structures and vibrations, from starts that learned potentials proposed, and r²SCAN+rVV10, optB88-vdW and RPBE are single points on those structures. optB88-vdW is close kin to rev-vdW-DF2, so their agreement shows little, and RPBE has no dispersion, so it binds large fragments too weakly. A star marks what is adsorbed. Each fragment is alone in its cell on a clean face, where a film that grows is crowded and rough. Energies are electronic, with no zero-point energy unless they say so. The slab is Ru32Si32, with its lowest 32 atoms held, in a cell of 0.97 nm² by 25 Å, with a dipole correction. Its k-mesh is 2×2 shifted for structures and 3×3 for energies, which are extrapolated from a Gaussian smearing of 0.2 eV. Each energy had a search for lower electronic states. rev-vdW-DF2's also tested for a magnet, and the other methods have spin only where it found one. Free molecules and solids were relaxed in rev-vdW-DF2 too, in cells and meshes of their own, and each method has one cutoff for them and the slab. Atoms count as bonded within 1.22 times the sum of their covalent radii plus 0.1 Å, and hollows of different stacking aren't told apart. Wavenumbers are with the slab held still, so by the reduced mass the stretch of a bond to one of its atoms is too low, by up to about half where that atom is much the lighter.", "search": "The learned potential PET-MAD relaxed 112 starts, which were made by docking it at random sites. It then tried 64 changes to the lowest. Another learned potential relaxed 144 more starts. DFT relaxed 6 of the proposed structures.", "known_errors": ["Against 9 binding energies of H, O and small molecules on Ru, Rh and Ir, derived from measurements, the mean absolute error was 0.33 eV (29% of the mean size) in rev-vdW-DF2, 0.49 (43%) in r²SCAN+rVV10, 0.33 (29%) in optB88-vdW and 0.29 (25%) in RPBE. In rev-vdW-DF2, all of them were too strong. RPBE's error is mostly that of NH₃ and two alkanes, which it binds too weakly or not at all. In rev-vdW-DF2, 7 differences between them of over 0.2 eV (0.61 on average) were 25% off, and 100% had the right sign. So rev-vdW-DF2 missed our pass mark (0.2 eV and 25%, with differences under 50% off and 85% right in sign). Trends between faces are barely tested. No measured case had a halogen, a precursor or a large ligand, or was on Mo or a compound.", "A random 75 early fragments were searched again, about three times as hard and from another seed. In rev-vdW-DF2 that found a state over 0.1 eV lower (3% of a mean formation energy) in 6 of them, by at most 0.8 eV. The larger ones among them had had about 50 to 65 starts on PET-MAD, where later ones have 112."], "first_starts_that_became_something_else_on_PET-MAD": {"SiH3SiHSiH2* + H*": 38, "SiH3SiSiH3* + H*": 10, "SiH2SiHSiH2* + 2 H*": 8, "SiH2SiH* + SiH3* + H*": 7, "others": 4}, "formation_energy_eV": {"reaction": "3 SiH4(g) → SiH3SiHSiH3* + 2.5 H2(g)", "rev-vdW-DF2": -3.13, "r²SCAN+rVV10": -3.45, "optB88-vdW": -2.6, "RPBE": -1.67, "range": "1.78 eV, 66% of their mean size (0.85 eV without RPBE)", "signs": "agree"}, "in_rev-vdW-DF2": {"bonded": "Si to 2 Ru and 1 Si (×2); H to 1 Ru (×3); Si to 2 Ru", "bonds_to_the_slab_Å": {"Si1–Ru(s)": [2.46, 2.6], "Si1–Si(s)": [2.48], "H2–Ru(s)": [1.75], "H4–Ru(s)": [1.65], "Si5–Ru(s)": [2.45, 2.5], "Si5–Si(s)": [2.48], "Si7–Ru(s)": [2.4, 2.56], "H9–Ru(s)": [1.72]}, "own_bonds_Å": {"Si1–H2": 1.72, "Si1–H3": 1.5, "Si1–Si5": 2.51, "Si5–H6": 1.51, "Si7–H8": 1.5, "Si7–H9": 1.74, "Si7–H10": 1.5}, "bader_charge_e": 0.37, "bader_charges_e": {"Si1": 1.19, "Si5": 0.86, "Si7": 1.86}, "work_function_eV": {"clean": 5.14, "with_it": 4.74}, "d_band_centre_of_the_bonded_atoms_when_clean_eV": -1.33, "largest_move_of_a_slab_atom_Å": 0.28, "wavenumbers_cm-1": "102 135 173 191 213 259 278 313 326 341 359 383 444 464 525 542 574 632 657 658 944 1056 1088 1521 1597 1841 2053 2092 2096 2111", "poses_and_their_eV_above_it_on_the_structures_mesh": [["Si to 2 Ru and 1 Si (×2); H to 1 Ru (×3); Si to 2 Ru", 0.0], ["Si to 2 Ru and 1 Si; Si to 2 Ru; H to 1 Ru", 0.56], ["Si to 2 Ru and 1 Si; H to 1 Ru (×2); Si to 2 Ru", 0.64], ["Si to 1 Ru and 1 Si; H to 1 Ru (×2); Si to 2 Ru and 2 Si; Si to 2 Ru and 1 Si", 0.91]], "structure_Å": "Si1 0.00 0.00 1.90; H2 -1.47 -0.89 1.75; H3 -0.35 0.43 3.29; H4 -0.23 2.02 1.61; Si5 2.04 -1.46 1.83; H6 2.44 -1.82 3.24; Si7 0.94 -4.27 2.04; H8 -0.10 -3.64 2.92; H9 0.01 -5.70 1.72; H10 1.92 -4.93 2.96; Si(s) 0.92 -0.76 -0.28; Ru(s) -1.64 -0.73 0.02; Ru(s) 0.07 1.60 0.04; Ru(s) 3.42 -0.83 -0.09; Ru(s) 1.72 -3.18 0.05; Ru(s) 0.09 -5.58 0.01"}, "doubts": ["Some of these results are doubtful; see the notes after them."], "notes_on_the_results": {"doubts": ["In DFT 1 of its 6 starts didn't stay whole, and the lowest of those became SiH3SiHSiH2* + H*, so this minimum may be a high and short-lived one, whose energy is no guide to how strongly the face binds it."]}, "run_times": ["a search for a fragment's poses with the learned potential PET-MAD (74 atoms): 534 s on 16 vCPUs (AMD EPYC).", "relaxations with a learned potential, and not DFT (74 atoms): 9 s on one shared H100.", "rev-vdW-DF2 relaxation of a slab, 7 runs (64 to 74 atoms): 22 to 165 s each on 16 vCPUs (AMD EPYC).", "rev-vdW-DF2 single point on a slab, with a search for lower electronic states, 3 runs (64 to 74 atoms): 13 to 201 s each on 16 vCPUs (AMD EPYC).", "r²SCAN+rVV10 single point on a slab, with a search for lower electronic states, 2 runs (64 to 74 atoms): 79 to 196 s each on 16 vCPUs (AMD EPYC, Intel Xeon).", "optB88-vdW single point on a slab, with a search for lower electronic states, 2 runs (64 to 74 atoms): 22 to 151 s each on 16 vCPUs (AMD EPYC, Intel Xeon).", "RPBE single point on a slab, with a search for lower electronic states, 2 runs (64 to 74 atoms): 19 to 36 s each on 16 vCPUs (AMD EPYC, Intel Xeon).", "rev-vdW-DF2 force constants of an adsorbate by finite differences in the DFT code, 2 runs (74 atoms): 382 to 831 s each on 16 vCPUs (Intel Xeon)."]}